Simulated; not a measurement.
{"formula": "Bi6Ti3TeO18", "space_group": "P1", "property": "point defect", "of": {"defect": "Nb on Ti's site", "site": ["Ti", "1a", 0.3586, 0.0377, 0.7761]}, "method": {"name": "HSE06 supercell at one k-point, with the atoms held where r²SCAN left them after a search in PBEsol, and corrected for its size", "program": "VASP 6.6.1, with our DFT code for the band gap and the permittivities, and pydefect 0.10.1 for the correction"}, "notes": ["Where Nb has a partly filled d or f shell, its levels are less sure, since its structures and spins come from semilocal functionals, and a hybrid too can misplace such a shell.", "Each charge's spin was chosen at a k-point that splits degenerate levels, and in PBEsol unless another came close there, so a higher one may be the true one. Only the nearest neighbours are listed, so longer bonds may be left out.", "In such a compound of Bi and Ti, HSE06's gap may be too wide as well as too narrow, and the levels' depths err with it."], "caution": "Some of these results are doubtful; see the notes after them.", "values": {"host_band_gap_eV": 3.75, "stable_charges": null, "transition_levels": [{"charges": "+1/-1", "above_valence_band_eV": null, "below_conduction_band_eV": null}]}, "structure": {"cell": {"a": 5.355, "b": 5.39, "c": 13.001, "alpha": 90.06, "beta": 101.88, "gamma": 90.17}, "sites": [["Bi", "1a", 0, 0, 0], ["Bi", "1a", 0.069, 0.4882, 0.2043], ["Bi", "1a", 0.2771, 0.4822, 0.6084], ["Bi", "1a", 0.4698, 0.5054, 0.0008], ["Bi", "1a", 0.6044, -0.0001, 0.2019], ["Bi", "1a", 0.7654, 0.0079, 0.6141], ["Ti", "1a", 0.1909, 0.0474, 0.4177], ["Ti", "1a", 0.3586, 0.0377, 0.7761], ["Ti", "1a", 0.8703, 0.5439, 0.7802], ["Te", "1a", 0.6909, 0.5577, 0.4242], ["O", "1a", 0.0495, 0.0741, 0.2794], ["O", "1a", 0.0679, 0.281, 0.7287], ["O", "1a", 0.1135, 0.7778, 0.7322], ["O", "1a", 0.2752, 0.2644, 0.098], ["O", "1a", 0.287, 0.7645, 0.0971], ["O", "1a", 0.3372, 0.0809, 0.5824], ["O", "1a", 0.3895, 0.3635, 0.4119], ["O", "1a", 0.3886, 0.0427, 0.9122], ["O", "1a", 0.4837, 0.8557, 0.4077], ["O", "1a", 0.5686, 0.3401, 0.7514], ["O", "1a", 0.6441, 0.84, 0.7543], ["O", "1a", 0.6802, 0.5479, 0.2782], ["O", "1a", 0.6973, 0.5858, 0.5755], ["O", "1a", 0.7744, 0.2676, 0.0978], ["O", "1a", 0.7858, 0.7655, 0.0991], ["O", "1a", 0.9228, 0.287, 0.4628], ["O", "1a", 0.9734, 0.5407, 0.9157], ["O", "1a", 0.9861, 0.7785, 0.452]], "relaxed_in": "r²SCAN", "starting_structure": "a guess, made by putting other elements into another crystal's structure, and relaxing or resizing it with learned potentials"}, "ground_state": {"method": "r²SCAN", "program": "our DFT code", "energy_above_hull_meV_per_atom": 0, "magnetic_order": "none"}, "notes_on_the_results": {"notes": ["Charges from +1 to −1 were calculated, in a supercell of 112 atoms whose images lie 10.8 Å apart. There, at one mean-value k-point, away from Γ, VASP relaxed 13 defect structures with PBEsol, and then, with r²SCAN, the best at each charge that the defect held. A relaxation stops, often at its first step in the second functional, once it is predicted to gain under 4 meV more in the first or 8 meV in the second, and that gain is counted. One that runs out of steps may have up to 50 meV left. The size correction (after Kumagai and Oba) uses a static permittivity of 50 to 73 by axis. Of three sites it is on the one that is lowest at a charge of +1, by 0.05 and 0.11 eV in PBEsol. Its other charges were started only there, and on another site its levels may differ.", "VASP then ran HSE06 on four of the defect's structures and on the perfect cell, with the atoms held. Those are the states that were stable in r²SCAN or might become so, with any other spin that lay lowest in PBEsol but that neither of the two could hold, and the hybrid hasn't tested any other charge. The valence-band top is the perfect cell's highest level, moved by r²SCAN's step from its k-point to the true top, and the gap of 3.7 eV is HSE06's by our DFT code. These values leave out spin–orbit coupling, which narrows the ground state's gap by 0.03 eV.", "The study in r²SCAN has these doubts. At a charge of −1, but for the move of the conduction-band bottom to HSE06's, electrons are bound hardly more deeply than in the perfect crystal, if at all, and may lie on the host. So that charge isn't counted. Whether a charge more negative than +1 is stable isn't known, since that turns on an energy that this method can't give. The hybrid ran only on its structures, so a level beside a charge of −1 isn't settled here either.", "As the Fermi level rises through the gap, the defect's charge seems to go from +1 to −1. (+1/−1) isn't settled, and came out 2.86 eV above the valence-band top and 0.89 eV below the conduction-band bottom. It takes more than one electron at once (negative U), and there the charge 0 lies 0.56 eV higher.", "Counting from the valence-band top, the study from r²SCAN's energies, in the same gap, has (+1/−1) at 2.85 eV. Not all of that study's levels are settled.", "At a charge of +1, it has 5 O at 1.83 to 2.06 Å, where Ti had 5 O at 1.74 to 2.04 Å. At a charge of −1, it has 5 O at 1.85 to 2.08 Å, where Ti had 5 O at 1.74 to 2.04 Å.", "The remaining notes are on the crystal's structure and ground state.", "Without spin–orbit coupling, a wide gap in r²SCAN of an oxide of Bi is typically within about 10% of the measured edge of absorption."], "on_the_method": {"known_error": "Twenty donors' levels were 0.13 eV from measured ones on average, but the eight deeper than 0.1 eV were 0.3 off and the worst 1.2."}}, "run_times": {"this_property": ["Our DFT code, r²SCAN single point (28 atoms, 30 k-points): 14 s on 16 vCPUs (AMD EPYC).", "Our DFT code, HSE06 single point with band energies (28 atoms, 30 k-points, bands at 5 k-points): 8.2 min on 16 vCPUs (AMD EPYC).", "Our DFT code, r²SCAN single point with band energies (28 atoms, 60 k-points, bands at 4 k-points): 24 s on 16 vCPUs (AMD EPYC).", "Our DFT code, r²SCAN DFPT Γ-point phonons, permittivity and Born charges with their ground state (28 atoms, 40 k-points, further k-points of its own for the field's response): 3.9 min on 16 vCPUs (AMD EPYC).", "Our DFT code, r²SCAN DFPT Γ-point phonons with their ground state (28 atoms, 168 k-points): 23 min on 16 vCPUs (AMD EPYC).", "pydefect, finite-size charge corrections, 22 runs: 2 to 7 s each on 4 vCPUs, summing to 70 s.", "Its runs, timed or not, include those on the perfect crystal, and the semilocal search for the defect's structures."]}}